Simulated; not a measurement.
{"formula": "Sr2AgZn", "space_group": "Fm-3m", "property": "orbital make-up of the electronic states", "method": {"name": "r²SCAN, with Löwdin's projections of the states", "program": "our DFT code", "known_error": "In our tests on 61 crystals, our DFT code and VASP agreed within 0.05 eV on a centre and 1 point on a share nine times in ten, but another choice of orbitals often changes a share by 10 to 60% of itself, and typically moves a centre by 0.1 eV, or by 0.3 for an early metal's d and 0.7 for a metal's p."}, "notes": ["Our DFT code projects the states on free atoms' orbitals, made orthogonal by Löwdin's method, and our own script averages over energy, so counts and shares are approximate.", "A shell's centre is the mean energy of the middle 80% of its filled states, over all its element's atoms, and its marks are the means around their 10% and 90% points. Its count includes its share of the bonds, so a formally empty shell has one too.", "In our tests against measurement (in arXiv:1505.05245 and arXiv:2007.11150), r²SCAN put the d states of Zn and Cd 1.6 to 3.2 eV too high.", "Energies are from the Fermi level, and states are counted down to −12 eV, or −17 for Zn 3d. A shell may have gaps between its marks, so its centre is a mean and needn't be a level. Weight in a distant band can pull a mark far out, and the centre too.", "Densities of states are of both spins, and are converged to about 5%, except beside narrow peaks and in dips. Those at the Fermi level are averaged over about 0.1 eV, so beside a steep edge they take in its tail.", "The rest of the states lies in shells that aren't named, such as most elements' outer s, or in no orbital, as between the atoms. Most metals' empty p shells aren't projected on, so their neighbours' counts and shares take in part of that weight.", "The empty d shell of Sr is projected on for the shares, and not for the counts.", "The d shell of Sr is wide enough to take in part of the neighbours' states, so its weight at the Fermi level can be too high."], "caution": "The crystal's structure or ground state is in some doubt; see the notes after the results.", "structure": {"cell": {"a": 7.786}, "sites": [["Sr", "8c", 0.25, 0.25, 0.25], ["Ag", "4a", 0, 0, 0], ["Zn", "4b", 0.5, 0.5, 0.5]], "relaxed_in": "r²SCAN", "starting_structure": "a calculated one from the Alexandria database"}, "values": {"filled_shells": {"Ag 4d": {"electrons_per_atom": 9.9, "centre_eV": -4.74, "lower_mark_eV": -4.9, "upper_mark_eV": -4.6}, "Zn 3d": {"electrons_per_atom": 10.0, "centre_eV": -7.27, "lower_mark_eV": -7.3, "upper_mark_eV": -7.2}}, "states_at_the_fermi_level_per_eV_per_atom": 0.84, "mean_states_per_eV_per_atom_in_ranges_from_the_fermi_level": {"−1.5 to 0 eV": 0.48, "−0.3 to 0 eV": 0.93, "0 to 0.3 eV": 0.67, "0 to 1.5 eV": 0.58}, "shares_at_the_fermi_level_percent": {"Sr 4d": 60, "Ag 4d": 1, "the rest": 39}, "states_at_the_fermi_level_per_eV_per_atom_of_its_element": {"Sr 4d": 1.0, "Ag 4d": 0.047, "Zn 3d": 0.006}}, "ground_state": {"method": "r²SCAN", "program": "our DFT code", "energy_above_hull_meV_per_atom": 65, "magnetic_order": "none"}, "notes_on_the_results": {"notes": ["Within 1.5 eV of the Fermi level the density of states, per eV and atom and averaged over about 0.1 eV, is highest (0.92) at −0.10 eV. It stays above half of that from −0.58 to +0.97 eV. Within 1.5 eV of the Fermi level it is lowest (0.15) at the lower end of that range.", "The remaining notes are on the crystal's structure and ground state.", "Another structure of this formula, one from OQMD in space group Amm2, lies 61 meV per atom below the crystal."]}, "run_times": {"this_property": ["Our DFT code, r²SCAN single point with density of states, 2 runs (4 atoms, 8×8×8 k-mesh, 15×15×15 k-mesh for the density of states): 6 to 8 s each on 4 vCPUs (AMD EPYC).", "Of these, the runs added for the analysis of the shells (methods run: r²SCAN) used 24 vCPU-seconds.", "Of these, the runs added for the analysis of the Fermi level (methods run: r²SCAN) used 32 vCPU-seconds.", "A calculation may also rest on runs that weren't added for it."]}}